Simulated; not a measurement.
{"formula": "CuP4S3Br", "space_group": "P-1", "property": "relaxed structure and formation energy", "method": {"name": "r²SCAN+rVV10", "program": "dft", "known_error": "On layered crystals in our tests, it missed measured formation enthalpies by 0.08 eV per atom and volumes by 1.9% on average. Its competing phases and elements may have used one too. Put on one zero, their energies agreed within 0.13 meV per atom in nine of ten, but about one magnetic run in fifty ended in another state."}, "notes": ["A learned potential took the relaxation's first steps, and DFT finished it. No distortion of lower symmetry was looked for, except any that an order of spins or orbitals brings, so the crystal may be unstable against one.", "The hull is built from a list of measured and predicted phases of these elements, in the same method. Most of those were relaxed by a learned potential and then loosely by DFT, which in a few left the potential's cell as it was.", "In our tests the cohesive energies of 22 transition metals missed by 0.4 eV per atom on average, and a compound carries its elements' errors in proportion.", "A label such as Cu1 counts that element's sites, in the structure's order.", "r²SCAN binds monovalent Cu in halides too weakly against divalent Cu and the metal, by 0.3 to 0.5 eV for each Cu atom in our tests against measurement. So it makes the real CuCl, CuBr and CuI unstable, and halides with less Cu too stable.", "r²SCAN+rVV10 puts Cu's and Ag's filled d levels too high, so such a compound's gap is typically 0.6 to 1.1 eV too narrow, and can close."], "structure": {"cell": {"a": 6.328, "b": 9.208, "c": 15.535, "alpha": 98.8, "beta": 97.76, "gamma": 106.6}, "sites": [["Cu", "2i", -0.004, 0.1087, 0.292], ["Cu", "2i", 0.3546, 0.6582, 0.582], ["P", "2i", 0.0127, 0.8862, 0.3234], ["P", "2i", 0.1174, 0.1859, 0.1744], ["P", "2i", 0.1386, 0.3598, 0.0057], ["P", "2i", 0.1351, 0.5621, 0.3062], ["P", "2i", 0.154, 0.4468, 0.6215], ["P", "2i", 0.1931, 0.6851, 0.4503], ["P", "2i", 0.3476, 0.1114, 0.0925], ["P", "2i", 0.4661, 0.3443, 0.1865], ["S", "2i", 0.0834, 0.7305, 0.9113], ["S", "2i", 0.1344, 0.7419, 0.2381], ["S", "2i", 0.2219, 0.915, 0.4463], ["S", "2i", 0.2508, 0.1666, 0.9702], ["S", "2i", 0.2845, 0.2759, 0.6596], ["S", "2i", 0.4149, 0.4986, 0.1059], ["Br", "2i", 0.249, 0.3042, 0.4186], ["Br", "2i", 0.3772, 0.8882, 0.6917]], "relaxed_in": "r²SCAN+rVV10", "before_relaxation": {"source": "a calculated one from the Materials Project", "space_group": "P-1", "cell": {"a": 6.519, "b": 9.323, "c": 15.848, "alpha": 98.07, "beta": 97.12, "gamma": 107.95}, "sites": [["Cu", "2i", 0.0193, 0.1118, 0.2999], ["Cu", "2i", 0.337, 0.6601, 0.5818], ["P", "2i", 0.0241, 0.8895, 0.3296], ["P", "2i", 0.128, 0.1867, 0.1812], ["P", "2i", 0.1327, 0.3538, 0.0144], ["P", "2i", 0.1415, 0.5725, 0.3141], ["P", "2i", 0.1467, 0.4428, 0.6184], ["P", "2i", 0.187, 0.6894, 0.4539], ["P", "2i", 0.3458, 0.1165, 0.0979], ["P", "2i", 0.4645, 0.3476, 0.1868], ["S", "2i", 0.075, 0.7368, 0.9006], ["S", "2i", 0.1488, 0.7522, 0.2482], ["S", "2i", 0.2195, 0.9166, 0.4497], ["S", "2i", 0.2417, 0.167, 0.979], ["S", "2i", 0.2693, 0.2752, 0.6569], ["S", "2i", 0.4065, 0.4962, 0.1069], ["Br", "2i", 0.2753, 0.3057, 0.4199], ["Br", "2i", 0.3461, 0.8784, 0.6898]]}}, "values": {"formation_energy_eV_per_atom": -0.255, "energy_above_hull_meV_per_atom": 0, "cohesive_energy_eV_per_atom": 3.48, "band_gap_eV": 2.02, "gap_is_direct": false, "least_direct_gap_eV": 2.21, "density_g_per_cm3": 2.87, "volume_Å3_per_atom": 23.39, "magnetic_order": "none", "dimensions_of_bonding": 2, "is_polar": false, "nearest_neighbours_Å": {"P–S": 2.08, "Cu–P": 2.2, "Cu–Br": 2.42}, "neighbours": {"Cu1 and Cu2": "2 P at 2.20 to 2.24 Å and 2 Br at 2.42 to 2.47 Å [CuP₂Br₂ tetrahedron, angles 101 to 121°]", "P1": "3 S (1 at 2.10, 1 at 2.11 and 1 at 2.12 Å) and 1 Cu at 2.20 Å", "P2, P5 and P6": "1 S at 2.08 to 2.10 Å, 1 Cu at 2.21 to 2.24 Å and 2 P at 2.22 to 2.28 Å", "P3": "3 S at 2.12 Å", "P4, P7 and P8": "1 S at 2.10 Å and 2 P at 2.24 to 2.28 Å", "S1, S2, S3, S4, S5 and S6": "2 P at 2.08 to 2.12 Å (100 to 104° apart)", "Br1 and Br2": "2 Cu at 2.42 to 2.47 Å (110 to 114° apart)"}, "shortest_distances_of_other_pairs_Å": {"Cu–Cu": 4.0}, "lowest_mixture_of_other_formulas": [{"formula": "Cu3P8S6Br3", "space_group": "Pnma", "share_of_atoms": 0.702, "formation_energy_eV_per_atom": -0.288, "structure_is_by_analogy": true}, {"formula": "PS", "space_group": "P2_1/c", "share_of_atoms": 0.246, "formation_energy_eV_per_atom": -0.182, "structure_is_by_analogy": true}, {"formula": "CuP7Br", "space_group": "P2_1/c", "share_of_atoms": 0.053, "formation_energy_eV_per_atom": -0.14, "structure_is_by_analogy": true}], "energy_above_that_mixture_meV_per_atom": -1}, "notes_on_the_results": {"notes": ["Through its 1 to 3 S, each P shares corners with 1 to 3 P (P–S–P 100 to 104°). That count leaves out Cu and Br.", "The strongest bonds, judged by their lengths, form layers, and the shortest contact between those is P–P at 3.52 Å.", "The formation energy is relative to fcc Cu, black P (measured enthalpies usually start from red P or else from white P, which lies higher), orthorhombic S₈ and solid Br₂.", "The PS in the mixture lies 24 meV per atom below a measured form, which is in space group C2/c (COD 2106562).", "Another structure of this formula, one from the Materials Project in space group Cmce, lies 4 meV per atom above the crystal, which counts as a tie, and has nearly the same volume.", "The relaxed crystal is itself among the listed phases, one from the Materials Project, and the Materials Project or the COD lists a sample in its space group.", "No moments survive from a start with parallel spins.", "The band gap is indirect, from Γ to a point near k = (0.37, −0.54, 0.08). The least direct gap lies at a point near k = (0.1, −0.13, 0.25). Here k is in the reciprocal axes of the conventional cell."]}, "run_times": {"relaxation_and_ground_state": ["The learned potential PET-MAD, first guess at the structure, which DFT may not use (36 atoms): 16 s on 4 vCPUs (AMD EPYC).", "r²SCAN+rVV10 single point (36 atoms, 12 k-points, spin-polarised): 15 s on 16 vCPUs (AMD EPYC).", "r²SCAN+rVV10 relaxation, 2 runs (36 atoms): 36 s (64 k-points, 2 steps) and 48 s (12 k-points, 9 steps) on 16 vCPUs (AMD EPYC).", "r²SCAN+rVV10 single point with band energies, 2 runs (36 atoms, 12 k-points, bands at 61 k-points): 39 to 41 s each on 16 vCPUs (AMD EPYC).", "Together these used 49 vCPU-minutes."]}}